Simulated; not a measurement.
{"formula": "BaS", "space_group": "Fm-3m", "property": "the cohesive energy, and the share of it that comes from correlation", "method": {"name": "AFQMC on cohesion, starting from the crystal as relaxed in r²SCAN+rVV10", "program": "Our DFT code; VASP 6.6.1", "as_run": ["Our DFT code calculated the energy by auxiliary-field quantum Monte Carlo (AFQMC) for the structure that r²SCAN+rVV10 relaxed, in a supercell of 8 atoms at one k-point, with a basis made from PBEsol's orbitals. VASP carried it to the infinite crystal by the random-phase approximation (RPA) on Hartree–Fock orbitals."], "by_quantity": ["cohesive energy: AFQMC"], "in_general": "Auxiliary-field quantum Monte Carlo (AFQMC), without a constraint, in a supercell of up to 168 electrons, carried to the infinite crystal by Hartree–Fock and the random-phase approximation (RPA). It leaves out vibrations and spin–orbit coupling. Our DFT code does the random walk, with harder atomic datasets than a ground state's, at their own cutoff. VASP gives Hartree–Fock and the RPA. Our own scripts choose the supercells, extrapolate in the basis and the k-mesh, and add the parts.", "caveats": ["The error is judged from tests against measurements, the walk's noise and the supercell's shape."]}, "notes": ["Our DFT code calculated the energy by auxiliary-field quantum Monte Carlo (AFQMC) for the structure that r²SCAN+rVV10 relaxed, in a supercell of 8 atoms at one k-point, with a basis made from PBEsol's orbitals. VASP carried it to the infinite crystal by the random-phase approximation (RPA) on Hartree–Fock orbitals.", "The error is judged from tests against measurements, the walk's noise and the supercell's shape. Much of it cancels between two forms of one formula, whose corrections have differed by about 0.02 eV per atom in our runs. The walk had 182 orbitals, and was carried to a complete basis by walking with more for each electron in a cell of 2 atoms."], "values": {"cohesive_energy_by_AFQMC_in_eV_per_atom": 4.9, "correction_by_AFQMC_to_the_cohesive_energy_in_eV_per_atom": -0.2, "share_of_the_cohesive_energy_that_comes_from_correlation_in_%": 28}, "structure": {"cell": {"a": 6.392}, "sites": [["Ba", "4a", 0, 0, 0], ["S", "4b", 0.5, 0.5, 0.5]], "relaxed_in": "r²SCAN+rVV10", "starting_structure": "a measured one from the Crystallography Open Database"}, "notes_on_the_results": {"notes": ["Cohesive energy by AFQMC: 4.90 ± 0.06 eV per atom, from free atoms that are calculated in the same way, without zero-point motion.", "r²SCAN+rVV10 itself gives 5.10 eV per atom, so the correction by AFQMC is −0.20 ± 0.06.", "On the same structure, Hartree–Fock gives 3.51 eV per atom, and with the RPA's correlation on its orbitals it gives 4.66. The walk adds 0.24 to that, since the RPA overstates the free atoms' correlation more than the crystal's. So correlation gives 28 ± 1% of the cohesive energy."], "on_the_method": {"uncertainty_of_the_calculation": {"cohesive energy": "0.06 eV per atom"}}}, "run_times": {"this_calculation": ["Our DFT code, PBEsol ground state (2 atoms, 4×4×4 k-mesh): 1 s on 4 vCPUs (AMD EPYC).", "Our DFT code, free-projection AFQMC energy with its PBEsol orbitals (8 atoms, 1 k-point, 56 correlated electrons, 182 orbitals, statistical error of 0.8 meV per atom): 5.2 min on 32 vCPUs (Intel Xeon).", "Our DFT code, free-projection AFQMC energy with its PBEsol orbitals, 3 runs (2 atoms, 1 k-point, 14 correlated electrons): from 12 s (46 orbitals, statistical error of 1.2 meV per atom) to 2.2 min (161 orbitals, statistical error of 1.8 meV per atom) on 16 vCPUs (AMD EPYC), summing to 2.8 min."]}}